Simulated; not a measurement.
{"material": "amorphous SiO₂/largely crystalline HfO₂ with an oxide layer of P, at 3.6×10¹⁴ cations/cm²", "family": "thinner and thicker dipole layers between amorphous silica and largely crystalline hafnia", "design": {"dopant": "P", "codopant": null, "share": 50, "cations": 4}, "added_cations_1e14_per_cm2": {"P": 3.63}, "method": "Learned potentials made this structure. NEP89 quenched the two films, and PET-MAD relaxed them, and then, with every mass set to 25 u, melted the middle of the stack at 5000 K, held it at 3200 K for 4.5 ps, cooled it to 1400 K in 9 ps and then to 100 K, and relaxed it. r²SCAN at 500 eV (PAW, Γ point, dipole correction) then relaxed it for up to 12 steps, towards 0.12 eV/Å. Atoms tagged 0 stayed where the potentials put them, and those tagged 2 moved as one body. The undoped stacks' and crystalline oxides' values were calculated beforehand in the DFT code, with the same PAW files. A threshold shift is the vacuum step of a blank, which is the same stack with a layer of HfO₂, less this stack's. In trials with P alone, at eight cations a cell, no chain of bonds joined the silica to the hafnia in 3 of 16 cells. The shift of such a cell is that of two separate faces with the oxide between them, and not of a bonded gate stack. The blank's layer has as many cations as this one. What HSE06 adds to the blank is taken from a blank with eight. No cell was tested for whether bonds still join the silica to the hafnia.", "check_against_measurements": "At this dose the method failed its check. With La, Al and Y, mean shifts from the blank were 0.165 V off, where predicting no shift gives 0.166, though the three came out in the measured order. From the stack with no layer, which wasn't the check's zero, they were 0.05 V off. The measured values were interpolated or scaled from other doses, and the other elements and quantities are unchecked at this one. No measured shift was compared for P.", "limits": "There is no silicon channel, gate metal or fixed charge, and the layer was put at the interface by hand. The potentials have no explicit long-range electrostatics. PET-MAD's energies favour large dipoles more than r²SCAN's do, so it probably exaggerates differences between layers. The slab's free faces can set its gap. The melt's height is fixed by an assumed volume for each oxide, which the added thickness mostly repeats.", "note": "This is one small glass. Its step scatters from glass to glass by 0.6 to 1.2 V, depending on the layer, so only the mean of many is a prediction. A state's shares are as the DFT code divides it among the atoms, and another division would give other shares.", "zero_of_the_shifts": "The blank only adds HfO₂ to HfO₂, which should shift nothing, yet its vacuum step lies 0.21 ± 0.05 V from that of the stack with no layer, for an unknown cause. So the zero of these shifts is unsure by about that much, and those from the blank were mostly more negative than the measured ones.", "threshold_shift_of_all_cells_V": {"mean": -0.43, "standard_error": 0.091, "cells": 123, "mean_from_the_stack_with_no_layer": -0.207}, "r2SCAN": {"vacuum_step_hafnia_less_silica_eV": -0.986, "slab_gap_eV": 4.092, "highest_filled_state_shares": {"O": 0.94, "Si": 0.0, "Hf": 0.02, "P": 0.04}, "lowest_empty_state_shares": {"O": 0.39, "Si": 0.0, "Hf": 0.61, "P": 0.0}, "threshold_shift_V": -0.262, "largest_force_left_eV_per_angstrom": 0.048, "dopants": {"P": {"effective_coordination_number": 3.74, "oxygen_bond_angstrom": 1.532, "share_of_its_oxygens_on_Si": 0.13, "share_of_its_oxygens_on_Hf": 0.67}}, "Si_O_Si_bridges": 47, "oxygens_on_one_Si": 2, "O_O_bonds": 0}, "structure_from_the_learned_potentials": {"cell_angstrom": [10.5, 10.5, 28.0], "elements": "O O O O O O O O O O Si O O Si O Si O Si Si Si O O Si O Si Si O O O O O O O O O Si Si Si Si O O O O Si Si Si Si O O O O O O Si O Si Si Si O Si Si O O O Si O O O O O O O Hf O O Hf O O O Hf Hf O Hf O Hf Hf Hf Hf O Hf O O Hf O O O Hf Hf Hf O O O O O O O O O O O O Hf Hf O Hf Hf O O O Hf O O Hf O O O O O Hf O O O O O O Hf O O Hf O O O O Hf P O O O O O O O O O O P P P", "tags": "00000010100110011001011100111000000101111111001101010010101110101011111111121122221111221121212211222221111222121122121111112121212212212211222211111111111111", "positions_angstrom": [[5.554, 1.892, 5.979], [6.562, 4.452, 5.471], [10.26, 9.547, 7.417], [0.335, 1.472, 8.535], [4.855, 10.169, 7.344], [3.696, 0.195, 5.003], [9.585, 4.368, 11.404], [0.95, 10.071, 5.09], [1.302, 8.933, 12.47], [6.982, 8.707, 7.445], [5.445, 3.518, 6.273], [4.028, 9.884, 16.879], [4.656, 0.948, 11.415], [2.313, 3.588, 5.907], [0.058, 5.784, 7.682], [3.665, 6.682, 9.17], [3.001, 7.16, 13.164], [0.138, 5.9, 6.068], [1.889, 1.726, 8.139], [4.265, 7.455, 12.152], [4.656, 7.613, 8.249], [2.13, 6.879, 8.676], [1.386, 7.471, 13.186], [7.959, 3.721, 9.389], [2.177, 0.62, 5.463], [10.296, 10.442, 8.745], [6.358, 5.381, 14.83], [1.992, 0.908, 11.767], [8.379, 2.005, 11.3], [8.821, 9.131, 5.386], [3.919, 3.954, 5.816], [5.776, 3.847, 7.863], [0.394, 7.495, 5.718], [2.238, 0.575, 7.072], [6.264, 9.827, 5.203], [5.556, 10.082, 11.254], [7.304, 8.705, 5.831], [3.347, 1.837, 11.826], [0.862, 5.926, 9.048], [0.437, 6.417, 12.425], [8.848, 0.039, 9.509], [6.413, 5.766, 9.844], [3.844, 5.028, 9.206], [2.884, 3.817, 9.781], [7.601, 5.665, 5.913], [6.919, 4.729, 8.667], [8.534, 0.427, 11.082], [4.847, 8.979, 12.225], [7.612, 5.646, 7.536], [3.672, 7.25, 10.668], [9.173, 5.46, 5.467], [9.866, 0.032, 11.931], [2.057, 3.175, 7.455], [10.387, 9.056, 5.874], [0.849, 9.858, 9.9], [5.102, 0.3, 5.859], [6.758, 5.793, 11.471], [5.566, 8.991, 8.209], [1.411, 4.518, 9.695], [0.908, 10.186, 11.518], [8.248, 3.547, 10.993], [7.103, 7.134, 5.376], [5.534, 6.451, 12.282], [1.957, 2.213, 5.041], [9.723, 5.988, 11.456], [1.336, 4.87, 5.557], [5.628, 9.542, 9.722], [8.203, 6.562, 11.702], [3.33, 3.387, 11.276], [10.254, 6.559, 10.028], [2.884, 2.156, 9.349], [7.136, 10.293, 11.62], [5.24, 3.01, 17.482], [8.838, 7.644, 15.56], [8.443, 6.88, 19.095], [1.409, 7.186, 21.465], [6.64, 9.244, 17.353], [8.432, 1.603, 19.401], [8.409, 5.82, 22.94], [10.159, 4.521, 22.569], [4.911, 1.937, 21.468], [4.911, 5.818, 22.937], [10.206, 5.441, 18.861], [6.808, 1.573, 17.39], [1.314, 2.846, 17.561], [8.326, 8.201, 17.518], [6.657, 9.77, 22.567], [6.662, 4.524, 22.567], [10.096, 9.153, 17.459], [6.642, 0.206, 18.864], [6.658, 8.297, 21.175], [5.086, 6.816, 19.288], [1.408, 1.935, 21.469], [4.712, 5.141, 16.791], [1.408, 8.626, 22.99], [8.407, 0.568, 22.944], [4.949, 8.087, 17.672], [10.173, 0.158, 18.874], [10.157, 9.772, 22.568], [3.16, 3.047, 21.183], [10.159, 3.047, 21.181], [8.406, 8.627, 22.987], [4.912, 3.377, 22.994], [1.843, 9.194, 15.94], [1.432, 1.683, 19.33], [10.139, 3.984, 17.359], [3.093, 7.077, 17.717], [4.906, 0.568, 22.939], [10.159, 8.297, 21.177], [3.159, 8.298, 21.177], [3.246, 3.427, 17.788], [8.408, 7.185, 21.462], [3.413, 5.269, 18.781], [10.483, 6.556, 16.961], [4.908, 7.186, 21.463], [3.16, 4.521, 22.57], [8.508, 4.308, 19.294], [1.41, 5.816, 22.938], [10.095, 1.489, 17.389], [6.783, 5.418, 18.901], [1.024, 7.008, 19.354], [6.974, 4.065, 17.34], [1.315, 8.04, 17.672], [1.605, 9.595, 18.951], [8.41, 3.378, 22.994], [8.371, 9.633, 19.109], [10.156, 5.768, 20.982], [4.532, 2.366, 15.644], [8.409, 1.935, 21.469], [4.88, 1.622, 19.149], [1.408, 3.375, 22.997], [3.151, 0.519, 20.983], [5.142, 4.254, 19.224], [3.159, 5.77, 20.983], [10.155, 0.519, 20.984], [3.241, 0.32, 18.964], [4.908, 8.626, 22.991], [6.656, 0.52, 20.983], [8.508, 2.826, 17.819], [4.832, 9.549, 19.195], [1.406, 0.567, 22.942], [6.661, 5.77, 20.98], [6.662, 3.048, 21.18], [3.157, 9.773, 22.568], [9.968, 6.611, 15.384], [9.677, 5.301, 14.819], [3.529, 2.385, 13.382], [1.48, 4.49, 18.974], [6.636, 6.661, 17.169], [4.906, 7.384, 15.69], [2.023, 2.855, 15.413], [3.016, 0.563, 14.789], [7.003, 4.217, 11.807], [0.738, 7.342, 14.714], [2.306, 0.93, 17.117], [2.769, 10.333, 16.131], [3.255, 2.191, 14.857], [5.647, 6.052, 15.906]]}, "structure_after_r2SCAN": {"cell_angstrom": [10.5, 10.5, 28.0], "elements": "O O O O O O O O O O Si O O Si O Si O Si Si Si O O Si O Si Si O O O O O O O O O Si Si Si Si O O O O Si Si Si Si O O O O O O Si O Si Si Si O Si Si O O O Si O O O O O O O Hf O O Hf O O O Hf Hf O Hf O Hf Hf Hf Hf O Hf O O Hf O O O Hf Hf Hf O O O O O O O O O O O O Hf Hf O Hf Hf O O O Hf O O Hf O O O O O Hf O O O O O O Hf O O Hf O O O O Hf P O O O O O O O O O O P P P", "tags": "00000010100110011001011100111000000101111111001101010010101110101011111111121122221111221121212211222221111222121122121111112121212212212211222211111111111111", "positions_angstrom": [[5.554, 1.892, 5.979], [6.562, 4.452, 5.471], [10.26, 9.547, 7.417], [0.335, 1.472, 8.535], [4.855, 10.169, 7.344], [3.696, 0.195, 5.003], [9.659, 4.389, 11.373], [0.95, 10.071, 5.09], [1.392, 8.914, 12.451], [6.982, 8.707, 7.445], [5.445, 3.518, 6.273], [4.796, 9.691, 16.905], [4.714, 0.932, 11.297], [2.313, 3.588, 5.907], [0.058, 5.784, 7.682], [3.7, 6.656, 9.174], [3.138, 7.142, 13.117], [0.138, 5.9, 6.068], [1.889, 1.726, 8.139], [4.383, 7.462, 12.118], [4.656, 7.613, 8.249], [2.168, 6.841, 8.67], [1.537, 7.454, 13.158], [7.978, 3.726, 9.377], [2.177, 0.62, 5.463], [10.296, 10.442, 8.745], [7.083, 5.236, 14.83], [2.068, 0.874, 11.815], [8.499, 2.018, 11.283], [8.821, 9.131, 5.386], [3.919, 3.954, 5.816], [5.776, 3.847, 7.863], [0.394, 7.495, 5.718], [2.238, 0.575, 7.072], [6.264, 9.827, 5.203], [5.633, 10.083, 11.226], [7.304, 8.705, 5.831], [3.434, 1.784, 11.838], [0.888, 5.91, 9.039], [0.489, 6.445, 12.457], [8.863, 0.03, 9.515], [6.444, 5.764, 9.855], [3.866, 4.997, 9.269], [2.885, 3.796, 9.834], [7.601, 5.665, 5.913], [6.919, 4.729, 8.667], [8.6, 0.435, 11.09], [4.942, 8.989, 12.211], [7.612, 5.646, 7.536], [3.761, 7.262, 10.651], [9.173, 5.46, 5.467], [9.928, 0.007, 11.929], [2.057, 3.175, 7.455], [10.387, 9.056, 5.874], [0.885, 9.874, 9.89], [5.102, 0.3, 5.859], [6.842, 5.788, 11.471], [5.566, 8.991, 8.209], [1.421, 4.506, 9.709], [0.972, 10.171, 11.514], [8.326, 3.555, 10.972], [7.103, 7.134, 5.376], [5.636, 6.454, 12.295], [1.957, 2.213, 5.041], [9.798, 6.006, 11.46], [1.336, 4.87, 5.557], [5.703, 9.518, 9.714], [8.275, 6.569, 11.696], [3.305, 3.34, 11.336], [10.327, 6.588, 10.039], [2.88, 2.156, 9.353], [7.193, 10.328, 11.625], [5.939, 2.789, 17.45], [9.321, 7.399, 15.667], [9.151, 6.62, 19.192], [2.139, 6.906, 21.515], [7.348, 8.998, 17.454], [9.139, 1.355, 19.438], [9.139, 5.54, 22.991], [10.889, 4.24, 22.62], [5.641, 1.656, 21.518], [5.641, 5.537, 22.987], [10.911, 5.185, 18.916], [7.501, 1.335, 17.419], [2.021, 2.605, 17.621], [9.035, 7.965, 17.641], [7.387, 9.489, 22.617], [7.392, 4.244, 22.618], [10.805, 8.926, 17.502], [7.35, -0.028, 18.908], [7.388, 8.017, 21.225], [5.79, 6.552, 19.35], [2.138, 1.655, 21.519], [5.421, 4.89, 16.775], [2.138, 8.346, 23.04], [9.137, 0.287, 22.994], [5.649, 7.842, 17.735], [10.908, -0.086, 18.921], [10.887, 9.491, 22.618], [3.89, 2.766, 21.233], [10.889, 2.767, 21.232], [9.136, 8.346, 23.037], [5.642, 3.097, 23.044], [2.635, 8.914, 15.981], [2.154, 1.415, 19.383], [10.849, 3.751, 17.414], [3.798, 6.825, 17.768], [5.636, 0.287, 22.99], [10.889, 8.016, 21.228], [3.889, 8.018, 21.228], [3.957, 3.184, 17.822], [9.138, 6.905, 21.512], [4.121, 5.022, 18.826], [11.074, 6.366, 17.019], [5.638, 6.905, 21.513], [3.89, 4.24, 22.62], [9.211, 4.043, 19.338], [2.14, 5.536, 22.988], [10.813, 1.248, 17.451], [7.491, 5.152, 18.951], [1.731, 6.754, 19.384], [7.687, 3.832, 17.362], [2.011, 7.788, 17.702], [2.34, 9.329, 18.97], [9.14, 3.098, 23.044], [9.097, 9.399, 19.181], [10.886, 5.488, 21.032], [5.16, 2.231, 15.558], [9.139, 1.654, 21.519], [5.593, 1.373, 19.176], [2.138, 3.094, 23.047], [3.881, 0.239, 21.033], [5.857, 3.991, 19.223], [3.889, 5.49, 21.033], [10.885, 0.238, 21.034], [3.969, 0.074, 19.014], [5.638, 8.345, 23.041], [7.386, 0.239, 21.033], [9.213, 2.579, 17.853], [5.535, 9.294, 19.254], [2.136, 0.286, 22.992], [7.391, 5.489, 21.03], [7.392, 2.768, 21.23], [3.887, 9.492, 22.618], [10.478, 6.417, 15.464], [10.266, 5.088, 14.919], [3.876, 2.227, 13.379], [2.193, 4.242, 19.027], [7.315, 6.415, 17.245], [5.606, 7.172, 15.75], [2.619, 2.599, 15.516], [3.697, 0.35, 14.83], [7.088, 4.215, 11.803], [1.117, 7.276, 14.741], [3.009, 0.67, 17.163], [3.513, 10.094, 16.177], [3.836, 1.986, 14.876], [6.36, 5.843, 15.935]]}, "run_times": ["melt and quench of 2 cells with the learned potential PET-MAD, 64 runs (158 atoms): 2,179 to 6,415 s each on 4 vCPUs (AMD EPYC, Intel Xeon).", "r²SCAN relaxation, 128 runs (158 atoms): 103 to 735 s each on 16 vCPUs (AMD EPYC, Intel Xeon).", "HSE06 single point, 4 runs (158 atoms): 361 to 470 s each on 16 vCPUs (AMD EPYC)."]}